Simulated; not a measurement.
{"formula": "NdMgNi4H7", "space_group": "F-43m", "property": "relaxed structure and formation energy", "method": {"name": "r²SCAN", "program": "our DFT code", "known_error": "On magnetic metals in our tests, it missed measured formation enthalpies by 0.08 eV per atom and volumes by 2% on average. Its competing phases and elements may have used one too. Put on one zero, their energies agreed within 0.13 meV per atom in nine of ten, but about one magnetic run in fifty ended in another state."}, "notes": ["A learned potential took the relaxation's first steps, and DFT finished it. No distortion of lower symmetry was looked for, except any that an order of spins or orbitals brings, so the crystal may be unstable against one.", "The hull is built from a list of measured and predicted phases of these elements, in the same method. Most of those were relaxed by a learned potential and then loosely by DFT, which in a few left the potential's cell as it was.", "The states at the Fermi level are averaged over about 0.1 eV.", "The formation energy leaves out zero-point energy, which matters with so much hydrogen.", "A label such as H1 counts that element's sites, in the structure's order.", "Our list of phases has no other structure of this formula, so none was compared.", "Nd is calculated as trivalent, with its 4f electrons held in the core, so their moment and levels are left out. Its PAW file is pslibrary's, regenerated with an added f projector that was set by agreement with VASP.", "Holding 4f in the core leaves false steps in formation energy from one lanthanide to the next. The energy above the hull mostly cancels these steps. A frozen 4f shell overstates the lanthanides' contraction."], "caution": "Some of these results are doubtful; see the notes after them.", "structure": {"cell": {"a": 7.633}, "sites": [["Nd", "4a", 0, 0, 0], ["Mg", "4c", 0.25, 0.25, 0.25], ["Ni", "16e", 0.6227, 0.6227, 0.6227], ["H", "4b", 0.5, 0.5, 0.5], ["H", "24g", 0.5106, 0.25, 0.25]], "relaxed_in": "r²SCAN", "before_relaxation": {"source": "a calculated one from the Materials Project", "space_group": "F-43m", "cell": {"a": 7.657}, "sites": [["Nd", "4a", 0, 0, 0], ["Mg", "4c", 0.25, 0.25, 0.25], ["Ni", "16e", 0.6233, 0.6233, 0.6233], ["H", "4b", 0.5, 0.5, 0.5], ["H", "24g", 0.508, 0.25, 0.25]]}}, "values": {"formation_energy_eV_per_atom": -0.263, "energy_above_hull_meV_per_atom": 100, "band_gap_eV": 0.0, "states_at_fermi_level_per_eV_per_atom": 0.35, "unenhanced_sommerfeld_coefficient_mJ_per_K2_per_mol_of_atoms": 0.83, "density_g_per_cm3": 6.13, "volume_Å3_per_atom": 8.55, "magnetic_order_without_4f_moments": "antiferromagnetic", "kind_of_order_is_decided_in_this_method": false, "net_moment_without_4f_moments_μB_per_formula_unit": 0.0, "dimensions_of_bonding": 3, "is_polar": false, "nearest_neighbours_Å": {"Ni–H": 1.62, "Mg–H": 1.99, "Nd–H": 2.7}, "neighbours": {"Nd": "12 H at 2.70 Å and 12 Ni at 3.17 Å [NdH₁₂ cuboctahedron]", "Mg": "6 H at 1.99 Å [MgH₆ octahedron]", "Ni": "4 H at 1.62 Å, 6 Ni (3 at 2.65 and 3 at 2.75 Å), 3 Mg at 3.16 Å and 3 Nd at 3.17 Å [NiH₄ tetrahedron, angles 106 to 113°]", "H1": "4 Ni at 1.62 Å", "H2": "2 Ni at 1.62 Å (116° apart), 1 Mg at 1.99 Å and 2 Nd at 2.70 Å"}, "shortest_distances_of_other_pairs_Å": {"Nd–Mg": 3.31}, "lowest_mixture_of_other_formulas": [{"formula": "NdNi2H6", "space_group": "P6/mmm", "share_of_atoms": 0.692, "formation_energy_eV_per_atom": -0.438, "structure_is_from": "OQMD"}, {"formula": "Mg2NiH4", "space_group": "C2/c", "share_of_atoms": 0.135, "formation_energy_eV_per_atom": -0.297, "structure_is_from": "the Materials Project"}, {"formula": "MgNi2", "space_group": "P6_3/mmc", "share_of_atoms": 0.115, "formation_energy_eV_per_atom": -0.167, "structure_is_from": "the Materials Project"}, {"formula": "Ni", "share_of_atoms": 0.058}], "energy_above_that_mixture_meV_per_atom": 100}, "notes_on_the_results": {"notes": ["Through its 12 H, Nd shares faces with 4 Mg, edges with 12 Ni, and corners with 12 Nd. Through its 6 H, Mg shares faces with 4 Nd, and corners with 12 Ni. Through its 4 H, Ni shares edges with 3 Nd, and corners with 3 Mg and 6 Ni (Ni–H–Ni 109 to 116°).", "The formation energy is relative to double hcp Nd, hcp Mg, ferromagnetic fcc Ni and H₂ molecules.", "The relaxed crystal is itself among the listed phases, one from the Materials Project, and the Materials Project or the COD lists a sample in its space group.", "The magnetic order is undecided, since the lowest states are too close to rank with confidence. DFT often gives a metal weak moments, outside its 4f shells, that the real one lacks, so this one's may not be real. In the real crystal, ordered 4f spins can induce such weak moments, and set their order.", "In its magnetic order, a distortion strains the crystal by up to 0.3% and shifts atoms by up to 0.03 Å, which is averaged out in the structure that is given."]}, "run_times": {"relaxation_and_ground_state": ["The learned potential PET-OMat, first guess at the structure, which DFT may not use (13 atoms): 10 s on 4 vCPUs (AMD EPYC).", "Our DFT code, r²SCAN single point, 9 runs (13 atoms): from 7 s (7×7×7 k-mesh, light settings) to 37 s (7×7×7 k-mesh, spin-polarised, light settings) on 4 vCPUs (AMD EPYC), summing to 2.5 min.", "Our DFT code, r²SCAN single point, 6 runs (26 atoms, spin-polarised): from 17 s to 40 s (both of those: 216 k-points, light settings) on 16 vCPUs (AMD EPYC), summing to 2.4 min.", "Our DFT code, r²SCAN relaxation, 2 runs (spin-polarised): 12 s (13 atoms, 7×7×7 k-mesh, 5 steps) and 54 s (26 atoms, 512 k-points, 7 steps) on 16 vCPUs (AMD EPYC).", "Our DFT code, r²SCAN single point with band energies (26 atoms, 512 k-points, bands at 98 k-points, spin-polarised): 51 s on 16 vCPUs (AMD EPYC).", "Together these used 80 vCPU-minutes."]}}